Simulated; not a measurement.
{"formula": "RbTlUBr6", "space_group": "P-31c", "property": "band gap", "method": {"name": "HSE06, without phonons or spin–orbit coupling", "program": "dft", "known_error": "We have no test on such magnets, and in our tests on four magnetic dioxides of actinides HSE06 missed the measured gap by 0.3 eV on average."}, "notes": ["The least direct gap is taken within one spin.", "Spin–orbit coupling, which is left out, may narrow this gap.", "In our tests on 202 insulators with thallium, it took 0.15 eV off the gap in the median, and up to 1.0.", "HSE06's band edges were sought on its k-mesh, at points where the ground state's bands lie at or near their edges, and where its own levels pointed to a narrower gap. So a place that symmetry doesn't fix is usually taken from those bands, and is only rough.", "Coordinates of k are in the reciprocal axes of the conventional cell.", "The remaining notes are on the crystal's structure and ground state.", "The ground state's moments on uranium are the spins alone, without the orbital moments that spin–orbit coupling brings. The real moments on uranium, and their order, may be quite different, or they may vanish.", "r²SCAN+U can choose the wrong magnetic order, or give one to a crystal that really has none."], "caution": "The crystal's structure or ground state is in some doubt; see the notes after the results.", "values": {"band_gap_eV": 2.96, "gap_type": "indirect, but nearly direct", "valence_top_at": "Γ", "conduction_bottom_at": "near k = (0.32, 0.32, 0.05)", "least_direct_gap_eV": 2.98, "least_direct_gap_at": "Γ", "band_gap_with_spin_orbit_eV": null, "sizes_of_the_largest_moments_within_atomic_spheres_μB": {"U": 1.95}}, "structure": {"cell": {"a": 8.11, "c": 13.522}, "sites": [["Rb", "2b", 0, 0, 0], ["Tl", "2c", "1/3", "2/3", 0.25], ["U", "2d", "2/3", "1/3", 0.25], ["Br", "12i", 0.0484, 0.3905, 0.6299]], "relaxed_in": "r²SCAN+U (U = 1 eV on uranium)", "starting_structure": "a calculated one from the Alexandria database"}, "ground_state": {"method": "r²SCAN+U", "program": "dft", "energy_above_hull_meV_per_atom": 29, "band_gap_eV": 1.7, "band_gap_with_spin_orbit_eV": 1.41, "magnetic_order": "ferromagnetic", "kind_of_order_is_decided_in_this_method": false}, "notes_on_the_results": {"notes": ["Both edges belong to the majority spin.", "HSE06 with spin–orbit coupling isn't set up here for magnets. The change that the coupling makes in r²SCAN+U would leave a gap of 2.67 eV, but what it does to this partly filled shell there needn't hold in HSE06.", "The remaining notes are on the crystal's structure and ground state.", "The magnetic order is undecided, since the lowest states are too close to rank with confidence. The spins lie 8.1 Å or more apart and hardly couple, so they would be paramagnetic at all but the lowest temperatures."]}, "run_times": {"this_property": ["HSE06 single point with band energies (18 atoms, 12 k-points, bands at 3 k-points, spin-polarised): 6.0 min on 16 vCPUs (Intel Xeon).", "HSE06 single point with band energies (18 atoms, 12 k-points, bands at 3 k-points, spin-polarised): 3.7 min on 32 vCPUs (Intel Xeon).", "PBEsol+U single point, 2 runs (18 atoms, 3 k-points, spin-polarised): 16 to 17 s each on 4 vCPUs (Intel Xeon).", "PBEsol+U search for the lowest filling of the orbitals (18 atoms, 3 k-points, spin-polarised, light settings): 79 s on 4 vCPUs (Intel Xeon).", "Together these used 3.7 vCPU-hours."]}}